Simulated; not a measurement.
{"formula": "HfNiSb", "space_group": "P-6m2", "property": "orbital make-up of the electronic states", "method": {"name": "r²SCAN, with Löwdin's projections of the states", "program": "our DFT code", "known_error": "In our tests on 61 crystals, our DFT code and VASP agreed within 0.05 eV on a centre and 1 point on a share nine times in ten, but another choice of orbitals often changes a share by 10 to 60% of itself, and typically moves a centre by 0.1 eV, or by 0.3 for an early metal's d and 0.7 for a metal's p."}, "notes": ["Our DFT code projects the states on free atoms' orbitals, made orthogonal by Löwdin's method, and our own script averages over energy, so counts and shares are approximate.", "A shell's centre is the mean energy of the middle 80% of its filled states, over all its element's atoms, and its marks are the means around their 10% and 90% points. Its count includes its share of the bonds, so a formally empty shell has one too.", "Energies are from the Fermi level, and states are counted down to −12 eV, or −17 for Hf 5d, Sb 5s and Sb 5p. A shell may have gaps between its marks, so its centre is a mean and needn't be a level. Weight in a distant band can pull a mark far out, and the centre too.", "Densities of states are of both spins, and are converged to about 5%, except beside narrow peaks and in dips. Those at the Fermi level are averaged over about 0.1 eV, so beside a steep edge they take in its tail.", "The rest of the states lies in shells that aren't named, such as most elements' outer s, or in no orbital, as between the atoms. Most metals' empty p shells aren't projected on, so their neighbours' counts and shares take in part of that weight.", "These states are calculated without spin–orbit coupling, which would split Hf 5d and Sb 5p."], "caution": "The crystal's structure or ground state is in some doubt; see the notes after the results.", "structure": {"cell": {"a": 4.141, "c": 3.674}, "sites": [["Hf", "1a", 0, 0, 0], ["Ni", "1d", "1/3", "2/3", 0.5], ["Sb", "1f", "2/3", "1/3", 0.5]], "relaxed_in": "r²SCAN", "starting_structure": "a guess, made by putting other elements into a known structure and scaling its cell"}, "values": {"filled_shells": {"Hf 5d": {"electrons_per_atom": 3.2, "centre_eV": -2.61, "lower_mark_eV": -7.3, "upper_mark_eV": -0.3}, "Ni 3d": {"electrons_per_atom": 9.0, "centre_eV": -2.14, "lower_mark_eV": -3.7, "upper_mark_eV": -1.1}, "Sb 5s": {"electrons_per_atom": 1.4, "centre_eV": -10.9, "lower_mark_eV": -11.9, "upper_mark_eV": -7.4}, "Sb 5p": {"electrons_per_atom": 3.7, "centre_eV": -4.36, "lower_mark_eV": -6.4, "upper_mark_eV": -1.3}}, "states_at_the_fermi_level_per_eV_per_atom": 0.68, "mean_states_per_eV_per_atom_in_ranges_from_the_fermi_level": {"−1.5 to 0 eV": 0.84, "−0.3 to 0 eV": 0.65, "0 to 0.3 eV": 0.58, "0 to 1.5 eV": 0.35}, "shares_at_the_fermi_level_percent": {"Hf 5d": 57, "Ni 3d": 29, "Sb 5p": 5, "Sb 5s": 1, "the rest": 8}, "states_at_the_fermi_level_per_eV_per_atom_of_its_element": {"Hf 5d": 1.17, "Ni 3d": 0.59, "Sb 5s": 0.015, "Sb 5p": 0.11}}, "ground_state": {"method": "r²SCAN", "program": "our DFT code", "energy_above_hull_meV_per_atom": 217, "magnetic_order": "none"}, "notes_on_the_results": {"notes": ["Within 1.5 eV of the Fermi level the density of states, per eV and atom and averaged over about 0.1 eV, is highest (1.77) at −1.30 eV. It stays above half of that from −1.48 to −0.98 eV. Within 1.5 eV of the Fermi level it is lowest (0.093) at +0.90 eV.", "The remaining notes are on the crystal's structure and ground state.", "Another structure of this formula, one from the Materials Project in space group Pnma, lies 108 meV per atom below the crystal."]}, "run_times": {"this_property": ["Our DFT code, r²SCAN single point with density of states (3 atoms, 10×10×10 k-mesh, 18×18×18 k-mesh for the density of states): 35 s on 4 vCPUs (AMD EPYC)."]}}